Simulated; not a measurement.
{"material": "HfRu on SiGe(110)", "family": "metallic compounds on silicon and germanium", "design": {"semiconductor": "SiGe", "face": "(110)", "contact": "HfRu"}, "name": "HfRu on SiGe(110)", "semiconductor": "SiGe", "semiconductor_face": "(110)", "contact": "HfRu", "contact_structure": "relaxed from COD 1538250", "contact_space_group": "Pm-3m", "spin": "none, so any magnetic order is left out", "terminating_element": null, "segregated_element": null, "method": "Periodic cells of alternating semiconductor and contact, each with two interfaces and its own orientation of the contact, which takes the strain. The learned potential PET-MAD chose each cell's endings and arrangement. Our DFT code then relaxed all but the semiconductor's middle in r²SCAN (PAW, 480 eV). A barrier joins r²SCAN's Fermi level to the bulk's HSE06 band edges through the electrostatic potential in that middle, with spin–orbit coupling in the valence edge. It and the interface energy are means of the cell's two interfaces. The interface energy is against the bulk semiconductor and the strained contact, whose strain energy is the learned potential's, at the chemical potentials given, which are in the middle of any range that is left free, and against the pure element for any added atoms. That with no reservoir has each cell at the potentials that favour it least, of those that the two crystals allow. A relaxation has settled once its forces are under 0.12 eV/Å and the next step promises under 0.03 eV, or once they are under 0.35 eV/Å and two steps have gained under 0.03 eV.", "check_against_measurements": {"summary": "This method failed its comparison with measurements on such contacts. Against published barriers of 12 compound contacts on Si and Ge, half of them sputtered nitrides and most with one reading, it was 0.30 eV off (root mean square). The difference between two contacts was 0.36 eV off, which is worse than the 0.26 eV of predicting none, and had the right sign in only 7 of 18 pairs that differ by 0.2 eV or more. Three of the nitrides, including the worst miss, had an amorphous layer at the interface, which the calculation lacks, but it fails without them too. SiGe and interface energies are unchecked. So these values are this method's, and aren't known to be a real contact's.", "properties": {}}, "notes": ["every interface is clean and at 0 K; the search lets the outer 3 to 4 Å of each crystal mix, which for a reactive metal can take up most or all of the contact, as that may be only 11 Å thick", "the search is short and can miss the lowest arrangement, and the barriers have no image lowering or band bending", "the k-mesh is shifted to leave out the zone's centre, so states at a band's very edge aren't sampled; a negative barrier means that the Fermi level lies in the band, and its size is rough", "VASP supplied the band edges' small steps from the k-mesh to the true extrema, and the spin–orbit shift", "SiGe is an ordered crystal, which stands for the alloy with equal parts"], "caution": "Some of these results are doubtful; see the notes after them.", "electron_barrier_eV": 0.56, "hole_barrier_eV": 0.47, "hse06_band_gap_eV": 1.03, "interface_energy_J_per_m2": 0.94, "interface_energy_with_no_reservoir_J_per_m2": 1.1, "values_are": "means over the cells", "cells_without_a_result": 0, "barrier_standard_error_eV": 0.1, "barrier_standard_error_is": "from the 0.14 eV by which such a contact's cells usually scatter", "chemical_potentials_against_the_elements_eV": {"Si": 0.01, "Ge": 0.01, "Hf": -0.86, "Ru": -0.86}, "cells": [{"contact_face": "(110)", "contact_strains_percent": [-0.9, -0.9], "area_angstrom2": 43.5, "formula": "Ge26Hf16Ru17Si26", "electron_barrier_eV": 0.6, "hole_barrier_eV": 0.43, "interface_energy_J_per_m2": 0.86, "k_mesh": [6, 4, 1], "largest_force_eV_per_angstrom": 0.068, "relaxation_settled": true, "thickest_mixed_layer_angstrom": 0.5, "contact_atoms": 33, "contact_atoms_over_3.6_angstrom_from_the_semiconductors": 18, "structure_from_the_learned_potential": {"lattice_angstrom": [[0.0, 5.545, 0.0], [-7.841, 0.0, 0.0], [2.038, 2.787, 37.696]], "species": ["Hf", "Hf", "Ru", "Hf", "Ru", "Ru", "Si", "Si", "Ge", "Ru", "Ru", "Hf", "Ge", "Si", "Si", "Ge", "Ge", "Ge", "Si", "Ge", "Si", "Si", "Si", "Ge", "Ge", "Si", "Si", "Ge", "Ge", "Si", "Si", "Ge", "Ge", "Si", "Si", "Ge", "Ge", "Si", "Si", "Ge", "Ge", "Si", "Si", "Ge", "Ge", "Si", "Si", "Ge", "Ge", "Ge", "Ge", "Si", "Si", "Si", "Si", "Ge", "Ge", "Ge", "Si", "Ge", "Si", "Hf", "Hf", "Hf", "Ru", "Ru", "Ru", "Ru", "Ru", "Ru", "Hf", "Hf", "Hf", "Ru", "Ru", "Ru", "Hf", "Hf", "Hf", "Ru", "Ru", "Ru", "Hf", "Hf", "Hf"], "cartesian_positions_angstrom": [[-3.708, 1.6, -14.573], [-6.314, 5.385, -14.571], [-1.06, 0.66, -14.53], [-1.126, 3.433, -14.317], [-3.728, 4.437, -14.405], [-6.33, 2.633, -14.386], [-7.51, 1.488, -12.584], [-5.289, 3.973, -12.412], [-3.262, 2.844, -12.242], [-7.527, 4.671, -12.241], [-5.065, 0.85, -12.221], [-2.289, 0.082, -12.084], [-1.063, 2.949, -11.122], [-3.979, 0.086, -9.942], [-7.775, 5.378, -9.899], [-5.956, 1.4, -9.833], [-1.834, 1.279, -9.489], [-3.921, 4.169, -7.96], [-5.867, 2.779, -7.9], [-7.813, 4.137, -7.837], [-1.953, 2.799, -7.706], [-3.936, -0.034, -5.928], [0.019, 0.004, -5.897], [-5.861, 1.4, -5.912], [-1.974, 1.35, -5.822], [-1.96, 2.772, -3.921], [-5.881, 2.772, -3.921], [-3.921, 4.158, -3.921], [0.0, 4.158, -3.921], [0.0, 0.0, -1.96], [-3.921, 0.0, -1.96], [-1.96, 1.386, -1.96], [-5.881, 1.386, -1.96], [-5.881, 2.772, 0.0], [-1.96, 2.772, 0.0], [0.0, 4.158, 0.0], [-3.921, 4.158, 0.0], [-3.921, 0.0, 1.96], [0.0, 0.0, 1.96], [-5.881, 1.386, 1.96], [-1.96, 1.386, 1.96], [-1.96, 2.772, 3.921], [-5.881, 2.772, 3.921], [-3.921, 4.158, 3.921], [0.0, 4.158, 3.921], [-0.004, -0.001, 5.882], [-3.925, -0.001, 5.886], [-1.962, 1.388, 5.89], [-5.884, 1.387, 5.889], [-7.841, 4.158, 7.841], [-3.931, 4.152, 7.848], [-1.966, 2.778, 7.855], [-5.888, 2.762, 7.862], [-7.85, 5.561, 9.79], [-3.921, 5.542, 9.805], [-1.972, 1.382, 9.805], [-5.89, 1.372, 9.833], [-0.022, 4.162, 11.697], [-5.912, 2.773, 11.794], [-3.919, 4.287, 11.821], [-1.931, 2.564, 11.897], [-6.874, 0.708, 13.79], [-1.696, 4.485, 13.897], [-4.202, 2.481, 13.91], [-6.87, 3.47, 14.039], [-1.619, 1.649, 14.093], [-4.295, 5.326, 14.106], [-0.338, 5.329, 16.248], [-5.582, 1.639, 16.257], [-2.957, 3.481, 16.288], [-5.576, 4.403, 16.231], [-0.338, 2.564, 16.237], [-2.96, 0.706, 16.279], [-4.274, 5.34, 18.599], [-1.651, 1.626, 18.604], [-6.884, 3.484, 18.606], [-4.279, 2.567, 18.574], [-1.646, 4.401, 18.575], [-6.881, 0.711, 18.563], [-2.966, 3.499, 20.884], [-0.349, 5.338, 20.932], [-5.587, 1.625, 20.916], [-2.97, 0.722, 20.875], [-0.331, 2.529, 20.894], [-5.598, 4.442, 20.887]]}, "structure_relaxed_in_r2scan": {"lattice_angstrom": [[0.0, 5.545, 0.0], [-7.841, 0.0, 0.0], [2.051, 2.836, 37.7]], "species": ["Hf", "Hf", "Ru", "Hf", "Ru", "Ru", "Si", "Si", "Ge", "Ru", "Ru", "Hf", "Ge", "Si", "Si", "Ge", "Ge", "Ge", "Si", "Ge", "Si", "Si", "Si", "Ge", "Ge", "Si", "Si", "Ge", "Ge", "Si", "Si", "Ge", "Ge", "Si", "Si", "Ge", "Ge", "Si", "Si", "Ge", "Ge", "Si", "Si", "Ge", "Ge", "Si", "Si", "Ge", "Ge", "Ge", "Ge", "Si", "Si", "Si", "Si", "Ge", "Ge", "Ge", "Si", "Ge", "Si", "Hf", "Hf", "Hf", "Ru", "Ru", "Ru", "Ru", "Ru", "Ru", "Hf", "Hf", "Hf", "Ru", "Ru", "Ru", "Hf", "Hf", "Hf", "Ru", "Ru", "Ru", "Hf", "Hf", "Hf"], "cartesian_positions_angstrom": [[-3.72, 1.542, -14.531], [-6.324, 5.323, -14.556], [-1.07, 0.623, -14.514], [-1.141, 3.377, -14.315], [-3.725, 4.365, -14.436], [-6.336, 2.577, -14.423], [-7.506, 1.457, -12.561], [-5.279, 3.937, -12.399], [-3.274, 2.826, -12.201], [-7.505, 4.602, -12.237], [-5.084, 0.82, -12.216], [-2.214, 0.109, -12.042], [-1.104, 2.941, -11.083], [-3.983, 0.136, -9.941], [-7.767, 5.325, -9.907], [-5.985, 1.377, -9.821], [-1.811, 1.253, -9.452], [-3.912, 4.187, -7.986], [-5.871, 2.795, -7.9], [-7.826, 4.144, -7.813], [-1.951, 2.8, -7.689], [-3.933, -0.032, -5.93], [0.018, 0.024, -5.886], [-5.854, 1.407, -5.917], [-1.983, 1.353, -5.812], [-1.96, 2.772, -3.921], [-5.881, 2.772, -3.921], [-3.921, 4.158, -3.921], [0.0, 4.158, -3.921], [0.0, 0.0, -1.96], [-3.921, 0.0, -1.96], [-1.96, 1.386, -1.96], [-5.881, 1.386, -1.96], [-5.881, 2.772, 0.0], [-1.96, 2.772, 0.0], [0.0, 4.158, 0.0], [-3.921, 4.158, 0.0], [-3.921, 0.0, 1.96], [0.0, 0.0, 1.96], [-5.881, 1.386, 1.96], [-1.96, 1.386, 1.96], [-1.96, 2.772, 3.921], [-5.881, 2.772, 3.921], [-3.921, 4.158, 3.921], [0.0, 4.158, 3.921], [-0.004, -0.001, 5.881], [-3.927, 0.003, 5.879], [-1.966, 1.388, 5.885], [-5.887, 1.39, 5.888], [-7.849, 4.157, 7.842], [-3.932, 4.16, 7.836], [-1.973, 2.779, 7.843], [-5.887, 2.77, 7.859], [-7.857, 5.575, 9.777], [-3.922, 5.533, 9.798], [-1.98, 1.401, 9.804], [-5.886, 1.369, 9.823], [-0.021, 4.194, 11.707], [-5.918, 2.764, 11.777], [-3.911, 4.248, 11.804], [-1.94, 2.596, 11.879], [-6.872, 0.71, 13.84], [-1.691, 4.49, 13.927], [-4.211, 2.479, 13.943], [-6.867, 3.462, 14.01], [-1.606, 1.632, 14.066], [-4.311, 5.347, 14.077], [-0.337, 5.326, 16.249], [-5.575, 1.638, 16.253], [-2.952, 3.476, 16.293], [-5.571, 4.403, 16.25], [-0.338, 2.564, 16.256], [-2.956, 0.702, 16.291], [-4.264, 5.332, 18.602], [-1.647, 1.629, 18.606], [-6.878, 3.48, 18.598], [-4.275, 2.562, 18.581], [-1.64, 4.399, 18.588], [-6.878, 0.71, 18.575], [-2.955, 3.491, 20.892], [-0.338, 5.328, 20.93], [-5.577, 1.631, 20.916], [-2.959, 0.721, 20.896], [-0.328, 2.528, 20.918], [-5.587, 4.435, 20.901]]}}, {"contact_face": "(111)", "contact_strains_percent": [-0.9, -2.9], "area_angstrom2": 87.0, "formula": "Ge49Hf32Ru34Si50", "electron_barrier_eV": 0.53, "hole_barrier_eV": 0.51, "interface_energy_J_per_m2": 1.02, "depth_of_the_deepest_atom_whose_bonding_differs_from_the_bulks_angstrom": 3.9, "k_mesh": [4, 2, 1], "largest_force_eV_per_angstrom": 0.069, "relaxation_settled": true, "thickest_mixed_layer_angstrom": 1.9, "contact_atoms": 66, "contact_atoms_over_3.6_angstrom_from_the_semiconductors": 35, "structure_from_the_learned_potential": {"lattice_angstrom": [[-7.841, 0.0, 0.0], [-3.921, -11.089, 0.0], [-0.057, 3.417, 36.086]], "species": ["Hf", "Hf", "Hf", "Hf", "Hf", "Ru", "Ru", "Ru", "Ru", "Ru", "Hf", "Hf", "Hf", "Hf", "Hf", "Ru", "Ru", "Ru", "Si", "Si", "Si", "Si", "Ge", "Ge", "Ge", "Hf", "Si", "Ge", "Ge", "Si", "Ge", "Si", "Si", "Ge", "Ge", "Si", "Si", "Si", "Ge", "Ge", "Ge", "Si", "Si", "Si", "Si", "Si", "Ge", "Ge", "Ge", "Ge", "Si", "Si", "Si", "Si", "Ge", "Ge", "Ge", "Ge", "Si", "Si", "Si", "Si", "Ge", "Ge", "Ge", "Ge", "Si", "Si", "Si", "Si", "Ge", "Ge", "Ge", "Ge", "Si", "Si", "Si", "Si", "Ge", "Ge", "Ge", "Ge", "Si", "Si", "Si", "Si", "Ge", "Ge", "Ge", "Ge", "Si", "Si", "Si", "Si", "Ge", "Ge", "Ge", "Ge", "Ge", "Ge", "Ge", "Si", "Si", "Si", "Ge", "Si", "Ge", "Ge", "Ge", "Ge", "Si", "Ru", "Si", "Hf", "Ge", "Ge", "Si", "Si", "Si", "Si", "Ru", "Ru", "Ru", "Ru", "Ru", "Hf", "Hf", "Hf", "Hf", "Hf", "Ru", "Ru", "Ru", "Ru", "Ru", "Hf", "Hf", "Hf", "Hf", "Hf", "Ru", "Ru", "Ru", "Ru", "Ru", "Hf", "Hf", "Hf", "Hf", "Hf", "Ru", "Ru", "Ru", "Ru", "Ru", "Hf", "Hf", "Hf", "Hf", "Hf", "Ru", "Ru", "Ru", "Ru", "Ru"], "cartesian_positions_angstrom": [[-3.012, -7.573, -15.464], [-6.937, -0.877, -15.41], [-6.997, -5.281, -15.408], [-6.924, -9.785, -15.364], [-3.059, -3.097, -15.328], [-4.319, -9.751, -14.536], [-8.333, -3.183, -14.502], [-8.229, -7.574, -14.532], [-4.403, -5.224, -14.46], [-4.285, -0.856, -14.413], [-5.518, -7.43, -13.6], [-9.753, -5.597, -13.341], [-9.649, -9.742, -13.344], [-1.428, -0.891, -13.299], [-5.805, -2.842, -13.243], [-7.09, -5.354, -12.673], [-2.996, -3.177, -12.617], [-6.856, -9.662, -12.704], [-4.475, -9.414, -12.106], [-8.472, -3.348, -12.121], [-8.009, -7.611, -12.12], [-4.669, -5.02, -11.992], [-3.993, -0.946, -11.929], [-7.051, -1.505, -11.26], [-10.452, -7.938, -11.199], [-5.807, -7.255, -10.53], [-7.872, -5.286, -10.26], [-6.033, -3.753, -10.106], [-2.154, -3.987, -10.098], [-3.496, -5.985, -10.047], [-5.85, -9.907, -9.866], [-3.999, 0.019, -9.774], [-7.762, -0.084, -9.554], [-9.837, -9.671, -9.542], [-7.832, -6.809, -8.067], [-5.914, -8.308, -7.905], [-2.007, -2.812, -7.929], [-5.846, -2.798, -7.837], [-3.921, -6.935, -7.822], [-3.935, -1.393, -7.828], [-7.845, -1.502, -7.685], [-9.75, -8.241, -7.711], [-7.816, -5.558, -5.96], [-3.934, -5.533, -5.881], [-3.915, -0.007, -5.878], [-0.009, 0.012, -5.85], [-9.782, -9.711, -5.831], [-5.894, -9.692, -5.9], [-5.873, -4.162, -5.883], [-1.959, -4.174, -5.929], [-5.881, -2.772, -3.921], [-1.96, -2.772, -3.921], [-5.881, -8.317, -3.921], [-9.802, -8.317, -3.921], [-7.841, -6.931, -3.921], [-3.921, -6.931, -3.921], [-3.921, -1.386, -3.921], [-7.841, -1.386, -3.921], [-3.921, 0.0, -1.96], [0.0, 0.0, -1.96], [-3.921, -5.545, -1.96], [-7.841, -5.545, -1.96], [-5.881, -4.158, -1.96], [-1.96, -4.158, -1.96], [-5.881, -9.703, -1.96], [-9.802, -9.703, -1.96], [-5.881, -8.317, 0.0], [-9.802, -8.317, 0.0], [-1.96, -2.772, 0.0], [-5.881, -2.772, 0.0], [-3.921, -1.386, 0.0], [-7.841, -1.386, 0.0], [-3.921, -6.931, 0.0], [-7.841, -6.931, 0.0], [-3.921, -5.545, 1.96], [-7.841, -5.545, 1.96], [0.0, 0.0, 1.96], [-3.921, 0.0, 1.96], [-5.881, -9.703, 1.96], [-9.802, -9.703, 1.96], [-1.96, -4.158, 1.96], [-5.881, -4.158, 1.96], [-1.96, -2.772, 3.921], [-5.881, -2.772, 3.921], [-9.802, -8.317, 3.921], [-5.881, -8.317, 3.921], [-3.921, -6.931, 3.921], [-7.841, -6.931, 3.921], [-7.841, -1.386, 3.921], [-3.921, -1.386, 3.921], [-0.046, 0.034, 5.879], [-3.917, 0.012, 5.883], [-7.808, -5.559, 5.892], [-3.932, -5.523, 5.866], [-1.951, -4.225, 5.832], [-5.867, -4.14, 5.899], [-9.806, -9.693, 5.897], [-5.909, -9.676, 5.886], [-3.982, -6.866, 7.815], [-7.902, -1.439, 7.753], [-3.853, -1.438, 7.793], [-5.892, -2.677, 7.804], [-9.814, -8.19, 7.798], [-1.972, -2.905, 7.785], [-7.698, -6.876, 7.891], [-5.796, -8.484, 7.977], [-10.649, -9.565, 9.624], [-2.939, -0.361, 9.791], [-2.066, -4.207, 9.839], [-6.497, -3.32, 9.982], [-7.772, -5.461, 9.966], [-5.268, -9.574, 10.033], [-8.047, -0.617, 10.007], [-8.116, -8.487, 10.114], [-4.596, -7.046, 10.335], [-9.628, -6.47, 11.452], [-1.868, -2.018, 11.42], [-9.564, -10.772, 11.494], [-5.282, -4.566, 11.467], [-5.992, -8.514, 11.863], [-7.091, -1.762, 11.926], [-3.143, -8.565, 11.99], [-6.971, -6.375, 12.12], [-7.158, -10.665, 12.128], [-3.019, -4.148, 12.154], [-8.25, -4.106, 12.822], [-4.471, -10.727, 12.868], [-4.454, -1.933, 12.796], [-4.332, -6.424, 13.091], [-8.445, -8.542, 13.149], [-1.792, -1.895, 13.864], [-5.688, -4.121, 13.884], [-9.703, -10.795, 13.941], [-9.617, -6.307, 14.023], [-5.758, -8.563, 14.141], [-7.043, -1.902, 14.872], [-3.07, -4.094, 14.917], [-7.056, -10.832, 14.944], [-7.024, -6.3, 14.976], [-3.135, -8.599, 15.004], [-4.428, -1.917, 15.815], [-4.435, -10.793, 15.87], [-8.352, -8.57, 15.92], [-4.403, -6.338, 15.902], [-8.318, -4.095, 15.831], [-9.629, -6.336, 16.868], [-5.703, -4.096, 16.837], [-1.796, -1.909, 16.846], [-9.657, -10.797, 16.868], [-5.738, -8.577, 16.908], [-3.094, -4.122, 17.794], [-7.034, -1.898, 17.782], [-7.041, -10.795, 17.812], [-3.104, -8.563, 17.826], [-7.017, -6.336, 17.804], [-8.319, -8.57, 18.799], [-4.408, -6.344, 18.75], [-8.304, -4.121, 18.746], [-4.414, -1.889, 18.773], [-4.433, -10.789, 18.773], [-9.609, -6.35, 19.744], [-5.698, -4.095, 19.687], [-1.827, -1.935, 19.745], [-9.659, -10.745, 19.752], [-5.688, -8.582, 19.749]]}, "structure_relaxed_in_r2scan": {"lattice_angstrom": [[-7.841, 0.0, 0.0], [-3.921, -11.089, 0.0], [-0.037, 3.403, 36.132]], "species": ["Hf", "Hf", "Hf", "Hf", "Hf", "Ru", "Ru", "Ru", "Ru", "Ru", "Hf", "Hf", "Hf", "Hf", "Hf", "Ru", "Ru", "Ru", "Si", "Si", "Si", "Si", "Ge", "Ge", "Ge", "Hf", "Si", "Ge", "Ge", "Si", "Ge", "Si", "Si", "Ge", "Ge", "Si", "Si", "Si", "Ge", "Ge", "Ge", "Si", "Si", "Si", "Si", "Si", "Ge", "Ge", "Ge", "Ge", "Si", "Si", "Si", "Si", "Ge", "Ge", "Ge", "Ge", "Si", "Si", "Si", "Si", "Ge", "Ge", "Ge", "Ge", "Si", "Si", "Si", "Si", "Ge", "Ge", "Ge", "Ge", "Si", "Si", "Si", "Si", "Ge", "Ge", "Ge", "Ge", "Si", "Si", "Si", "Si", "Ge", "Ge", "Ge", "Ge", "Si", "Si", "Si", "Si", "Ge", "Ge", "Ge", "Ge", "Ge", "Ge", "Ge", "Si", "Si", "Si", "Ge", "Si", "Ge", "Ge", "Ge", "Ge", "Si", "Ru", "Si", "Hf", "Ge", "Ge", "Si", "Si", "Si", "Si", "Ru", "Ru", "Ru", "Ru", "Ru", "Hf", "Hf", "Hf", "Hf", "Hf", "Ru", "Ru", "Ru", "Ru", "Ru", "Hf", "Hf", "Hf", "Hf", "Hf", "Ru", "Ru", "Ru", "Ru", "Ru", "Hf", "Hf", "Hf", "Hf", "Hf", "Ru", "Ru", "Ru", "Ru", "Ru", "Hf", "Hf", "Hf", "Hf", "Hf", "Ru", "Ru", "Ru", "Ru", "Ru"], "cartesian_positions_angstrom": [[-3.074, -7.576, -15.521], [-6.988, -0.895, -15.466], [-7.037, -5.303, -15.484], [-6.986, -9.794, -15.452], [-3.092, -3.097, -15.395], [-4.368, -9.752, -14.596], [-8.341, -3.174, -14.58], [-8.321, -7.583, -14.62], [-4.45, -5.251, -14.53], [-4.355, -0.869, -14.514], [-5.609, -7.439, -13.654], [-9.804, -5.594, -13.427], [-9.724, -9.752, -13.42], [-1.46, -0.89, -13.336], [-5.826, -2.859, -13.324], [-7.189, -5.382, -12.709], [-3.017, -3.215, -12.642], [-6.938, -9.734, -12.828], [-4.556, -9.346, -12.165], [-8.493, -3.377, -12.191], [-8.054, -7.683, -12.2], [-4.758, -5.039, -12.024], [-4.033, -0.961, -11.995], [-7.015, -1.628, -11.216], [-10.425, -8.041, -11.19], [-5.822, -7.32, -10.575], [-7.795, -5.248, -10.276], [-5.985, -3.706, -10.009], [-2.129, -4.077, -10.104], [-3.509, -6.05, -10.092], [-5.748, -9.95, -9.909], [-3.942, 0.011, -9.818], [-7.682, -0.134, -9.538], [-9.778, -9.695, -9.507], [-7.822, -6.809, -8.056], [-5.89, -8.299, -7.889], [-2.007, -2.827, -7.929], [-5.812, -2.764, -7.783], [-3.913, -6.92, -7.832], [-3.902, -1.359, -7.833], [-7.841, -1.513, -7.665], [-9.746, -8.24, -7.694], [-7.809, -5.546, -5.955], [-3.916, -5.535, -5.873], [-3.903, 0.002, -5.876], [-0.016, 0.01, -5.844], [-9.784, -9.715, -5.826], [-5.892, -9.688, -5.895], [-5.858, -4.165, -5.865], [-1.952, -4.171, -5.923], [-5.881, -2.772, -3.921], [-1.96, -2.772, -3.921], [-5.881, -8.317, -3.921], [-9.802, -8.317, -3.921], [-7.841, -6.931, -3.921], [-3.921, -6.931, -3.921], [-3.921, -1.386, -3.921], [-7.841, -1.386, -3.921], [-3.921, 0.0, -1.96], [0.0, 0.0, -1.96], [-3.921, -5.545, -1.96], [-7.841, -5.545, -1.96], [-5.881, -4.158, -1.96], [-1.96, -4.158, -1.96], [-5.881, -9.703, -1.96], [-9.802, -9.703, -1.96], [-5.881, -8.317, 0.0], [-9.802, -8.317, 0.0], [-1.96, -2.772, 0.0], [-5.881, -2.772, 0.0], [-3.921, -1.386, 0.0], [-7.841, -1.386, 0.0], [-3.921, -6.931, 0.0], [-7.841, -6.931, 0.0], [-3.921, -5.545, 1.96], [-7.841, -5.545, 1.96], [0.0, 0.0, 1.96], [-3.921, 0.0, 1.96], [-5.881, -9.703, 1.96], [-9.802, -9.703, 1.96], [-1.96, -4.158, 1.96], [-5.881, -4.158, 1.96], [-1.96, -2.772, 3.921], [-5.881, -2.772, 3.921], [-9.802, -8.317, 3.921], [-5.881, -8.317, 3.921], [-3.921, -6.931, 3.921], [-7.841, -6.931, 3.921], [-7.841, -1.386, 3.921], [-3.921, -1.386, 3.921], [-0.033, 0.036, 5.876], [-3.891, 0.034, 5.9], [-7.79, -5.551, 5.87], [-3.891, -5.506, 5.829], [-1.923, -4.199, 5.819], [-5.84, -4.147, 5.889], [-9.804, -9.686, 5.911], [-5.871, -9.634, 5.917], [-3.813, -6.617, 7.928], [-7.87, -1.451, 7.74], [-3.834, -1.44, 7.806], [-5.874, -2.705, 7.808], [-9.818, -8.17, 7.814], [-1.946, -2.912, 7.79], [-7.659, -6.913, 7.861], [-5.668, -8.386, 7.996], [-10.635, -9.586, 9.652], [-2.869, -0.396, 9.802], [-2.382, -4.574, 9.556], [-6.599, -3.447, 9.942], [-7.923, -5.521, 9.897], [-5.248, -9.572, 10.029], [-8.092, -0.674, 9.993], [-8.03, -8.542, 10.101], [-4.708, -7.022, 10.386], [-9.654, -6.483, 11.494], [-1.904, -2.064, 11.423], [-9.566, -10.804, 11.48], [-5.327, -4.534, 11.477], [-5.963, -8.548, 11.894], [-7.126, -1.81, 11.923], [-3.207, -8.567, 12.053], [-7.046, -6.422, 12.134], [-7.179, -10.669, 12.129], [-3.023, -4.138, 12.068], [-8.283, -4.126, 12.848], [-4.466, -10.789, 12.885], [-4.473, -1.956, 12.816], [-4.384, -6.419, 13.115], [-8.468, -8.578, 13.151], [-1.825, -1.929, 13.915], [-5.72, -4.139, 13.931], [-9.7, -10.828, 13.98], [-9.658, -6.357, 14.05], [-5.766, -8.592, 14.173], [-7.054, -1.936, 14.884], [-3.103, -4.123, 14.924], [-7.061, -10.853, 14.961], [-7.052, -6.331, 14.987], [-3.153, -8.624, 15.016], [-4.442, -1.94, 15.829], [-4.447, -10.823, 15.865], [-8.365, -8.592, 15.918], [-4.43, -6.364, 15.899], [-8.347, -4.129, 15.828], [-9.658, -6.362, 16.871], [-5.727, -4.126, 16.845], [-1.818, -1.936, 16.846], [-9.67, -10.822, 16.865], [-5.752, -8.602, 16.908], [-3.12, -4.148, 17.776], [-7.053, -1.928, 17.766], [-7.056, -10.814, 17.802], [-3.122, -8.587, 17.809], [-7.043, -6.359, 17.793], [-8.344, -8.595, 18.787], [-4.43, -6.375, 18.746], [-8.336, -4.145, 18.741], [-4.433, -1.909, 18.769], [-4.446, -10.81, 18.761], [-9.644, -6.368, 19.713], [-5.732, -4.125, 19.661], [-1.847, -1.946, 19.708], [-9.667, -10.786, 19.72], [-5.718, -8.605, 19.718]]}}], "notes_on_the_results": {"notes": ["in 1 of its 2 cells the two crystals have mixed, so the interface isn't abrupt: the barrier there is that of the mixed layer found, and not of the contact's own crystal and face, and the interface energy includes the heat of that reaction, as far as this thin cell and short search let it go", "the search could add or remove atoms at the chemical potentials given, as if from a reservoir, and the interface energy includes what that gained; had the two crystals been their only source, with pure elements left over, the same cells would give 1.10 J/m², or less if those elements reacted in turn"]}, "run_times": ["structure search with the learned potential PET-MAD, 5 runs (85 to 187 atoms): 326 to 820 s each on 16 vCPUs (AMD EPYC, Intel Xeon).", "r²SCAN relaxation in our DFT code, 2 runs (85 to 165 atoms): 122 to 347 s each on 16 vCPUs (AMD EPYC, Intel Xeon).", "r²SCAN single point in our DFT code (85 atoms): 441 s on 16 vCPUs (AMD EPYC).", "r²SCAN single point in our DFT code (165 atoms): 216 s on 16 vCPUs (AMD EPYC)."]}